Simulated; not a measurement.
{"formula": "Cs2MnSnSe4", "space_group": "Fddd", "property": "electric field gradients and quadrupole couplings", "method": {"name": "r²SCAN+rVV10", "program": "dft", "known_error": "In our tests on 74 crystals, none a known magnet or with a U, 83 quadrupole couplings lay typically 10% from the measured ones, but small ones can be far off, and in four salts with nearly degenerate d orbitals Fe's Mössbauer splittings were mostly 1.6 to 3 times too large."}, "notes": ["The gradients are for atoms at rest. Vzz is the tensor's principal value of largest size. A coupling is the size of eQVzz/h, for the isotope's tabulated quadrupole moment Q (Stone, IAEA, INDC(NDS)-0833, 2021).", "Spin–orbit coupling is left out, which can move the gradients at and beside Sn. In our tests it moved some heavy elements' by next to nothing, and Bi's in Bi₂Se₃ by over half.", "The gradients are those of the magnetic state, whose order, uneven filling of the orbitals or slight distortion can give a site a gradient or an asymmetry that the structure's symmetry forbids. Where it makes a site's atoms differ, the largest is given. An NQR line leaves out the hyperfine field of that order, which would split it.", "The remaining notes are on the crystal's structure and ground state.", "Without a U, the gap in r²SCAN+rVV10 of a compound with moments on an open d shell can be several times too narrow.", "r²SCAN+rVV10 can choose the wrong magnetic order, or give one to a crystal that really has none."], "values": {"sites": {"Cs": {"Vzz_1e21_V_per_m2": 4.58, "asymmetry": 0.72, "isotope": "133Cs", "quadrupole_coupling_size_MHz": 0.38, "highest_NQR_line_MHz": 0.077}, "Mn": {"Vzz_1e21_V_per_m2": -0.62, "asymmetry": 0.65, "Vzz_axis": "along a", "isotope": "55Mn", "quadrupole_coupling_size_MHz": 4.96, "highest_NQR_line_MHz": 1.39}, "Sn": {"Vzz_1e21_V_per_m2": -1.35, "asymmetry": 0.74}, "Se": {"Vzz_1e21_V_per_m2": 29.7, "asymmetry": 0.39}}}, "structure": {"origin_choice": 2, "cell": {"a": 6.351, "b": 14.241, "c": 24.744}, "sites": [["Cs", "16g", 0.125, 0.125, 0.4438], ["Mn", "8a", 0.125, 0.125, 0.125], ["Sn", "8b", 0.125, 0.125, 0.625], ["Se", "32h", 0.1211, 0.2768, 0.9324]], "relaxed_in": "r²SCAN+rVV10", "starting_structure": "a calculated one from the Alexandria database"}, "ground_state": {"method": "r²SCAN+rVV10", "program": "dft", "energy_above_hull_meV_per_atom": 5, "magnetic_order": "antiferromagnetic"}, "notes_on_the_results": {"notes": ["By Löwdin's projections, Mn's d orbitals hold 5.38 electrons, and dxy + dx²−y² − (dxz + dyz)/2 − dz² is −0.02, with z along the axis of Vzz. These counts move charge from anions to cations, so they compare only between sites with like neighbours, and to about 0.03 electron. A positive imbalance makes Vzz more positive, but uneven p orbitals, which aren't counted, often outweigh it."]}, "run_times": {"this_property": ["r²SCAN+rVV10 single point with electric field gradients (32 atoms, 48 k-points, spin-polarised): 2.9 min on 16 vCPUs (Intel Xeon).", "r²SCAN+rVV10 single point (32 atoms, 48 k-points, spin-polarised): 3.1 min on 16 vCPUs (Intel Xeon).", "Together these used 95 vCPU-minutes."]}}